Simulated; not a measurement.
{"property": "migration barrier, by several methods", "host": "Y3Al5O12", "host_structure": "garnet", "defect": "interstitial C", "charge": 4, "unpaired_electrons": 0, "definition": "The highest point of the lowest path that was found on which the guest can travel without end in at least one direction, counted from the defect's lowest form (a form is a relaxed local minimum), at a fixed charge and spin. As for diffusion in equilibrium, the path needn't pass through that form, though a guest that starts there has to get out of it first. The guest may take a host atom's site while that atom stays beside it (within 3.3 Å for the lowest form, unless the path has a lower one, and about 4.7 Å on the way, or 0.3 Å more in the larger cell). It leaves out the energy to form the defect, and any trapping at others. That path is r²SCAN's, for travel in all three dimensions. A rough first look in r²SCAN tried the charges +4, +2, 0 and −2. This one was taken as the lowest of those over part of the gap. It needn't be the stable one at a given Fermi level.", "in_every_method": "The structures are r²SCAN's, in fixed supercells on the host's r²SCAN lattice, and the other methods' values are at those. A method shares the doubts of those that it builds on. There is no zero-point, thermal or spin–orbit term, and the two functionals have no added dispersion term. The values are for supercells with no spin polarisation, and a state with opposite moments on two parts of the defect can be lower. A charged cell has a uniform background, and no correction, which would nearly cancel in a barrier.", "check_against_measurements": "The only measured barriers of interstitials in oxides were of H, Li and He in TiO₂, SnO₂ and In₂O₃. The methods agreed far better with each other than with those. The search can miss a lower form or path, which no later method would mend, and a measured barrier can include trapping or be along a harder direction.", "methods": [{"method": "r²SCAN", "program": "dft", "how": "Plane-wave PAW DFT, on the host's r²SCAN lattice, with the supercell fixed and all atoms free. Forms were relaxed from many starts and joined by climbing-image elastic bands, in r²SCAN at 420 eV, in 80 sites with one mean-value k-point. The search then went on from its low forms and hops in 320 sites with the Γ point. In all it took 177 relaxations and 153 bands in r²SCAN. r²SCAN's barrier is from single points on the deciding structures, at 520 eV with one mean-value k-point. Those runs were made earlier, and aren't among the times below.", "known_error": "It missed 5 measured barriers in oxides by 0.42 eV on average (at worst 1.16 too low).", "barrier_eV": 2.13}, {"method": "HSE06", "program": "dft", "how": "r²SCAN's value, plus the change from r²SCAN to HSE06 in self-consistent single points, in 80 sites at 520 eV with one mean-value k-point.", "known_error": "It missed 5 measured barriers in oxides by 0.44 eV on average (at worst 1.17 too low).", "barrier_eV": 2.07}, {"method": "RPA+ on r²SCAN's orbitals", "program": "dft", "how": "r²SCAN's value, plus the change from r²SCAN to exact exchange with random-phase correlation and a local short-range correction, evaluated once on r²SCAN's orbitals. That is for the whole cell of 80 sites at 500 eV, without the cores' correlation, at the one k-point (½, ½, 0).", "known_error": "It missed 5 measured barriers in oxides by 0.47 eV on average (at worst 1.16 too low). Another k-point moved its change by up to 0.24 eV in a test with a small gap, and by 0.03 or less in four others.", "barrier_eV": 2.19, "each_run_with_its_scf": ["8.4 minutes on 32 vCPUs, with 16 GiB", "8.6 minutes on 32 vCPUs, with 16 GiB"]}, {"method": "RPA+ on HSE06's orbitals", "program": "dft", "how": "HSE06's value, plus the change from HSE06 to exact exchange with random-phase correlation and a local short-range correction, evaluated once on HSE06's orbitals. That is for the whole cell of 80 sites at 500 eV, without the cores' correlation, at the one k-point (½, ½, 0).", "known_error": "It missed 5 measured barriers in oxides by 0.47 eV on average (at worst 1.16 too low). Other k-points moved its change by up to 0.05 eV in five hops in Si and Ge.", "barrier_eV": 2.2, "each_run_with_its_scf": ["11.3 minutes on 32 vCPUs, with 25 GiB", "11.1 minutes on 32 vCPUs, with 25 GiB"]}, {"method": "CCSD(T) embedded in RPA+", "program": "dft", "how": "The value in RPA+ on HSE06's orbitals, plus the change when coupled cluster with singles, doubles and perturbative triples replaces it for 80 electrons on and around 1 C, 10 O and 4 Al, in the same cell and at the same k-point. It keeps about 8 to 11 virtual natural orbitals for each occupied one, with an MP2 correction for more. The rest of the crystal stays in RPA+.", "known_error": "It missed 5 measured barriers in oxides by 0.46 eV on average (at worst 1.13 too low). A larger region or more virtual orbitals moved it by up to 0.03 eV in five simple closed-shell hops.", "barrier_eV": 2.19, "each_run_with_its_scf_and_rpa": ["87.8 minutes on 60 vCPUs, with 46 GiB", "54.0 minutes on 60 vCPUs, with 46 GiB"]}], "warnings_in_those_runs": {"correlation_precision": "With these settings, the correlated method runs partly below double precision."}, "structures": {"about": "r²SCAN's places in the smaller cell, in Å, of the atoms near the change, at the minimum and then at the saddle, where like atoms are paired by nearness. The saddle needn't lie beside the minimum, so the arrows needn't show a single hop, and an atom's periodic image may be nearer to the guest than the place that is shown. A star marks CCSD(T)'s region.", "unit_cell_ang": [[12.009, 0.0, 0.0], [0.0, 12.009, 0.0], [0.0, 0.0, 12.009]], "supercell_ang": [[-6.005, 6.005, 6.005], [6.005, -6.005, 6.005], [6.005, 6.005, -6.005]], "atoms": ["C* 0.00 0.00 0.00 → -0.42 -0.72 -0.07", "O* -1.50 -2.56 0.97 → -1.11 -1.63 0.59", "O* 2.87 -1.84 1.56 → 3.29 -2.49 1.60", "Al* 1.81 -0.35 2.03 → 0.43 0.47 2.13", "Al* -2.26 -1.37 -0.06 → -2.79 -0.75 -0.37", "O* -0.27 1.07 0.59 → -0.44 0.91 0.65", "O* 1.10 -0.63 0.16 → 0.88 -0.89 -0.16", "O* -0.83 -0.50 -0.91 → -1.12 -0.39 -1.20", "O* 0.32 -1.05 2.59 → 0.37 -1.15 2.64", "O* -3.21 -1.92 -1.38 → -3.26 -2.03 -1.41", "O* 2.25 1.31 1.95 → 1.99 1.30 2.04", "O* -2.72 -0.09 1.01 → -2.91 -0.02 1.20", "Al* 4.05 -1.21 2.79 → 3.89 -1.32 2.80", "O* -4.65 0.43 -1.11 → -4.27 0.27 -1.04", "Al* -2.08 -4.38 1.34 → -2.09 -4.60 1.36", "O 2.70 -0.60 3.78 → 2.74 -0.77 3.99", "O -1.69 1.10 3.07 → -1.30 0.97 3.02", "Al 3.97 -4.56 1.20 → 3.94 -4.37 1.27", "Y 0.79 -2.92 1.30 → 1.04 -2.81 1.31", "Y 4.21 -1.36 -0.24 → 4.19 -1.36 -0.18", "Y -2.06 -1.34 2.86 → -2.10 -1.43 2.83", "O 4.72 -0.08 1.66 → 4.52 -0.12 1.69", "Al 1.12 -1.42 -1.94 → 1.19 -1.42 -1.95", "O 1.23 0.43 -2.29 → 1.31 0.43 -2.39", "O 4.33 -3.74 -0.45 → 4.32 -3.74 -0.48", "O -2.44 -3.78 3.11 → -2.38 -3.77 3.06", "O 2.17 -4.67 0.72 → 2.17 -4.70 0.66", "O -0.27 -4.75 1.90 → -0.28 -4.60 1.84", "Al -5.01 -1.32 -1.75 → -5.02 -1.39 -1.79", "Al 0.87 -1.41 4.37 → 0.97 -1.43 4.38", "O -3.85 -3.96 0.71 → -3.75 -3.96 0.76", "Al -0.53 1.66 4.29 → -0.49 1.70 4.43", "Y -0.58 1.90 -1.94 → -0.51 1.81 -1.88", "O -1.67 -4.93 -0.47 → -1.64 -4.89 -0.43", "O 0.58 0.44 4.91 → 0.63 0.44 4.92", "O 3.60 -4.93 3.02 → 3.62 -4.91 3.02", "O 0.59 -3.00 -1.12 → 0.66 -3.11 -1.20", "O 5.65 -3.88 1.82 → 5.74 -3.95 1.82", "Al -3.54 1.65 -1.72 → -3.47 1.69 -1.75", "O 0.60 2.89 3.70 → 0.57 2.89 3.73", "Y 0.99 3.10 1.31 → 1.02 3.21 1.24", "O 1.34 -3.14 3.71 → 1.32 -3.21 3.74", "Al -2.19 1.71 1.33 → -2.13 1.69 1.31", "O -5.58 -1.69 0.06 → -5.57 -1.67 0.11", "O 5.15 -1.90 3.91 → 5.16 -1.94 3.89", "O -2.37 2.25 -0.51 → -2.37 2.26 -0.49", "Y -2.07 -1.42 -3.26 → -2.04 -1.41 -3.26", "Al 4.01 1.67 1.28 → 3.92 1.62 1.30", "Y -5.04 0.20 1.34 → -5.15 0.19 1.51", "Y 2.47 1.73 4.36 → 2.51 1.68 4.35"]}, "run_times": ["r²SCAN single point, in the DFT code, 2 runs (81 atoms): 8 s each on 16 vCPUs (AMD EPYC).", "HSE06 single point, in the DFT code, 2 runs (81 atoms): 29 to 30 s each on 16 vCPUs (AMD EPYC).", "RPA+ single point on r²SCAN's orbitals, in the DFT code, 2 runs (81 atoms): 505 to 514 s each on 32 vCPUs (AMD EPYC).", "RPA+ single point on HSE06's orbitals, in the DFT code, 2 runs (81 atoms): 667 to 677 s each on 32 vCPUs (AMD EPYC).", "CCSD(T) within RPA+ single point on HSE06's orbitals, in the DFT code, 2 runs (81 atoms): 3,243 to 5,270 s each on 60 vCPUs (Intel Xeon)."]}